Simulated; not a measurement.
{"material": "amorphous SiO₂/largely crystalline HfO₂ with an oxide layer of 50% Be and 50% Mg", "family": "dipole layers between amorphous silica and largely crystalline hafnia", "design": {"dopant": "Mg", "codopant": "Be", "share": 50}, "added_cations_1e14_per_cm2": {"Be": 3.63, "Mg": 3.63}, "method": "Learned potentials made this structure. NEP89 quenched the two films, and PET-MAD relaxed them, and then, with every mass set to 25 u, melted the middle of the stack at 5000 K, held it at 3200 K for 4.5 ps, cooled it to 1400 K in 9 ps and then to 100 K, and relaxed it. r²SCAN at 500 eV (PAW, Γ point, dipole correction) then relaxed it for up to 12 steps, towards 0.12 eV/Å. Atoms tagged 0 stayed where the potentials put them, and those tagged 2 moved as one body. The undoped stacks' and crystalline oxides' values were calculated beforehand in the DFT code, with the same PAW files. A threshold shift is the vacuum step of a blank, which is the same stack with a layer of HfO₂, less this stack's.", "check_against_measurements": "This method missed its check: for six elements, differences between mean shifts were 0.32 V off, where 0.25 was allowed and predicting no change gives 0.44. That supports a large change's direction, and not its size. The other quantities are unchecked. No measured shift was compared for Be.", "limits": "There is no silicon channel, gate metal or fixed charge, and the layer was put at the interface by hand. The potentials have no explicit long-range electrostatics. PET-MAD's energies favour large dipoles more than r²SCAN's do, so it probably exaggerates differences between layers. The slab's free faces can set its gap. The melt's height is fixed by an assumed volume for each oxide, which the added thickness mostly repeats.", "note": "This is one small glass. Its step scatters from glass to glass by 0.6 to 1.2 V, depending on the layer, so only the mean of many is a prediction. A state's shares are as the DFT code divides it among the atoms, and another division would give other shares.", "zero_of_the_shifts": "The blank only adds HfO₂ to HfO₂, which should shift nothing, yet its vacuum step lies 0.26 ± 0.05 V from that of the stack with no layer, for an unknown cause. So the zero of these shifts is unsure by about that much, and those from the blank were mostly more negative than the measured ones. This layer's mean shift is negative from the blank and positive from the stack with no layer, so the calculation doesn't show which way it moves a threshold.", "threshold_shift_of_all_cells_V": {"mean": -0.134, "standard_error": 0.073, "cells": 125, "mean_from_the_stack_with_no_layer": 0.137}, "r2SCAN": {"vacuum_step_hafnia_less_silica_eV": -2.312, "slab_gap_eV": 2.624, "highest_filled_state_shares": {"O": 0.94, "Si": 0.05, "Hf": 0.0, "Mg": 0.01, "Be": 0.0}, "lowest_empty_state_shares": {"O": 0.41, "Si": 0.0, "Hf": 0.58, "Mg": 0.0, "Be": 0.0}, "threshold_shift_V": 1.396, "largest_force_left_eV_per_angstrom": 0.07, "dopants": {"Be": {"effective_coordination_number": 3.57, "oxygen_bond_angstrom": 1.635, "share_of_its_oxygens_on_Si": 0.29, "share_of_its_oxygens_on_Hf": 0.71}, "Mg": {"effective_coordination_number": 4.42, "oxygen_bond_angstrom": 2.042, "share_of_its_oxygens_on_Si": 0.69, "share_of_its_oxygens_on_Hf": 0.62}}, "Si_O_Si_bridges": 39, "oxygens_on_one_Si": 18, "O_O_bonds": 0}, "structure_from_the_learned_potentials": {"cell_angstrom": [10.5, 10.5, 28.0], "elements": "O O O O O O O O O O Si O O Si O Si O Si Si Si O O Si O Si Si O O O O O O O O O Si Si Si Si O O O O Si Si Si Si O O O O O O Si O Si Si Si O Si Si O O O Si O O O O O O O O O Hf O O Hf O O O O Hf Hf O Hf Hf O O O O O O O Hf Hf Hf O O O Hf O O O O Hf O O O O O Hf Hf O O O O Hf O O O Hf Hf O O Hf Hf O O O Hf O Hf O O Hf Hf O Hf O Hf O O O Mg Mg O O Be Mg Be O O Mg O O Be O O Be", "tags": "1111110101100110011011001100011111101000000011001010110101000101010000002122121222221111211211111221122111122212122222112121221122222111112122111111111111111111", "positions_angstrom": [[4.451, 4.158, 11.644], [2.517, 5.893, 11.889], [8.844, 9.758, 10.639], [0.922, 0.458, 10.412], [0.553, 7.032, 10.835], [0.761, 6.902, 13.588], [4.453, 9.65, 6.944], [5.024, 1.753, 12.753], [8.537, 1.467, 6.495], [8.461, 7.187, 10.693], [4.107, 5.692, 12.067], [7.376, 3.233, 5.182], [0.946, 4.693, 7.184], [10.348, 0.136, 15.836], [5.842, 0.198, 10.766], [6.876, 3.673, 9.106], [5.668, 2.308, 6.707], [7.268, 0.578, 16.262], [1.378, 2.047, 10.495], [7.638, 4.477, 6.223], [7.208, 4.597, 10.378], [7.028, 2.115, 9.488], [7.037, 1.801, 5.968], [3.736, 7.984, 9.003], [7.931, 4.655, 11.81], [10.124, 10.207, 9.735], [4.227, 7.091, 6.596], [0.634, 2.072, 6.776], [2.06, 8.692, 7.078], [8.802, 10.496, 16.472], [4.544, 6.032, 13.572], [4.887, 6.721, 11.095], [4.587, 9.521, 13.688], [8.318, 3.339, 12.688], [2.817, 8.54, 15.03], [10.15, 5.696, 7.208], [2.927, 9.435, 13.622], [1.544, 3.213, 7.514], [5.978, 0.838, 9.355], [6.539, 0.26, 5.591], [0.088, 8.867, 8.91], [5.784, 6.479, 8.573], [7.687, 3.846, 7.721], [4.573, 2.698, 7.833], [7.686, 8.605, 10.963], [5.168, 7.458, 9.691], [0.469, 8.68, 7.328], [9.09, 5.178, 6.083], [6.415, 8.428, 9.963], [5.279, 3.87, 8.748], [7.123, 8.712, 12.476], [10.352, 9.984, 6.552], [0.433, 2.622, 11.678], [3.886, 2.76, 12.21], [9.738, 0.863, 8.682], [1.507, 7.127, 12.173], [5.798, 6.813, 6.966], [9.718, 6.284, 10.285], [4.536, 1.378, 8.789], [9.944, 0.983, 7.082], [3.575, 8.362, 7.414], [2.412, 0.45, 13.761], [6.461, 5.6, 6.137], [0.11, 9.155, 15.267], [6.073, 9.755, 6.807], [2.859, 2.073, 11.183], [9.519, 5.755, 8.701], [6.605, 8.215, 6.655], [3.15, 3.108, 7.173], [6.627, 10.364, 8.223], [1.504, 2.949, 9.101], [10.481, 7.232, 6.811], [4.596, 1.37, 21.0], [9.692, 8.151, 18.248], [1.093, 8.091, 22.39], [1.091, 9.345, 20.807], [9.805, 2.778, 18.873], [6.342, 5.507, 21.289], [0.95, 0.308, 17.057], [1.096, 6.62, 21.002], [6.342, 4.132, 22.76], [8.089, 9.347, 20.807], [9.843, 5.508, 21.29], [4.595, 2.84, 22.391], [2.624, 5.43, 19.113], [8.958, 6.253, 17.819], [10.08, 3.714, 15.579], [4.604, 8.018, 17.427], [8.092, 6.622, 21.0], [7.21, 5.458, 13.004], [6.515, 9.871, 17.036], [1.096, 4.094, 20.81], [2.535, 5.874, 15.91], [6.163, 7.662, 15.414], [0.996, 3.906, 18.787], [0.936, 9.417, 18.652], [2.677, 1.552, 17.446], [2.845, 1.692, 22.817], [2.842, 4.133, 22.768], [6.954, 0.545, 19.203], [4.898, 9.15, 15.805], [9.838, 1.693, 22.817], [2.845, 6.943, 22.818], [0.228, 3.876, 13.824], [5.794, 3.189, 18.725], [4.596, 1.835, 14.765], [4.106, 3.012, 16.378], [6.342, 9.383, 22.765], [8.093, 1.375, 20.991], [4.593, 6.622, 20.998], [1.212, 3.122, 16.911], [9.84, 0.257, 21.29], [1.088, 7.382, 15.474], [6.342, 6.941, 22.817], [9.843, 6.943, 22.816], [4.599, 9.346, 20.805], [4.59, 4.095, 20.809], [2.842, 0.257, 21.29], [1.76, 7.874, 17.55], [8.135, 4.06, 15.384], [1.092, 1.37, 21.007], [3.301, 6.51, 17.598], [4.594, 8.091, 22.389], [2.563, 0.153, 19.0], [2.843, 9.384, 22.759], [8.093, 2.841, 22.386], [6.257, 3.898, 16.761], [5.843, 3.556, 14.707], [8.093, 4.099, 20.804], [6.348, 1.69, 22.814], [8.092, 8.092, 22.391], [9.841, 4.135, 22.761], [6.345, 0.255, 21.289], [10.145, 5.451, 19.17], [2.949, 2.83, 18.975], [7.843, 2.526, 19.029], [7.998, 9.358, 18.583], [2.311, 8.56, 12.369], [1.093, 2.843, 22.394], [10.366, 1.532, 15.0], [2.844, 5.505, 21.294], [9.838, 9.384, 22.762], [9.735, 10.448, 19.21], [7.25, 7.422, 17.987], [5.986, 10.439, 12.593], [3.877, 4.75, 14.931], [9.519, 5.001, 11.353], [5.222, 5.62, 16.955], [9.991, 3.628, 12.418], [6.272, 7.15, 13.509], [7.316, 4.025, 14.018], [10.194, 5.805, 16.268], [6.419, 0.664, 14.877], [1.265, 2.036, 13.516], [3.937, 0.488, 16.231], [7.353, 2.026, 16.994], [5.991, 7.115, 16.958], [3.151, 3.094, 13.702], [7.824, 4.536, 17.963], [4.42, 3.24, 19.425]]}, "structure_after_r2SCAN": {"cell_angstrom": [10.5, 10.5, 28.0], "elements": "O O O O O O O O O O Si O O Si O Si O Si Si Si O O Si O Si Si O O O O O O O O O Si Si Si Si O O O O Si Si Si Si O O O O O O Si O Si Si Si O Si Si O O O Si O O O O O O O O O Hf O O Hf O O O O Hf Hf O Hf Hf O O O O O O O Hf Hf Hf O O O Hf O O O O Hf O O O O O Hf Hf O O O O Hf O O O Hf Hf O O Hf Hf O O O Hf O Hf O O Hf Hf O Hf O Hf O O O Mg Mg O O Be Mg Be O O Mg O O Be O O Be", "tags": "1111110101100110011011001100011111101000000011001010110101000101010000002122121222221111211211111221122111122212122222112121221122222111112122111111111111111111", "positions_angstrom": [[4.439, 4.142, 11.536], [2.518, 5.882, 11.736], [8.838, 9.761, 10.638], [0.92, 0.421, 10.404], [0.548, 7.031, 10.74], [0.756, 6.848, 13.451], [4.453, 9.65, 6.944], [4.984, 1.736, 12.639], [8.537, 1.467, 6.495], [8.452, 7.193, 10.696], [4.093, 5.668, 11.98], [7.376, 3.233, 5.182], [0.946, 4.693, 7.184], [10.294, 0.089, 15.632], [5.881, 0.17, 10.755], [6.876, 3.673, 9.106], [5.668, 2.308, 6.707], [7.236, 0.544, 16.049], [1.338, 2.016, 10.445], [7.638, 4.477, 6.223], [7.207, 4.62, 10.354], [7.023, 2.119, 9.497], [7.037, 1.801, 5.968], [3.736, 7.984, 9.003], [7.925, 4.665, 11.78], [10.114, 10.197, 9.727], [4.227, 7.091, 6.596], [0.634, 2.072, 6.776], [2.06, 8.692, 7.078], [8.762, 10.47, 16.291], [4.486, 5.98, 13.498], [4.926, 6.733, 11.093], [4.53, 9.522, 13.592], [8.295, 3.333, 12.637], [2.748, 8.499, 14.901], [10.15, 5.696, 7.208], [2.876, 9.419, 13.51], [1.544, 3.213, 7.514], [5.978, 0.838, 9.355], [6.539, 0.26, 5.591], [0.088, 8.867, 8.91], [5.784, 6.479, 8.573], [7.687, 3.846, 7.721], [4.573, 2.698, 7.833], [7.674, 8.616, 10.94], [5.171, 7.467, 9.677], [0.469, 8.68, 7.328], [9.09, 5.178, 6.083], [6.422, 8.431, 9.924], [5.279, 3.87, 8.748], [7.104, 8.703, 12.45], [10.352, 9.984, 6.552], [0.358, 2.596, 11.588], [3.861, 2.756, 12.107], [9.738, 0.863, 8.682], [1.512, 7.108, 12.051], [5.798, 6.813, 6.966], [9.696, 6.292, 10.259], [4.536, 1.378, 8.789], [9.944, 0.983, 7.082], [3.575, 8.362, 7.414], [2.347, 0.425, 13.678], [6.461, 5.6, 6.137], [0.042, 9.106, 15.069], [6.073, 9.755, 6.807], [2.806, 2.044, 11.145], [9.519, 5.755, 8.701], [6.605, 8.215, 6.655], [3.15, 3.108, 7.173], [6.627, 10.364, 8.223], [1.504, 2.949, 9.101], [10.481, 7.232, 6.811], [4.498, 1.281, 20.795], [9.612, 8.097, 18.028], [0.996, 8.002, 22.185], [0.993, 9.256, 20.602], [9.723, 2.736, 18.657], [6.245, 5.417, 21.085], [0.893, 0.252, 16.857], [0.998, 6.53, 20.797], [6.244, 4.043, 22.555], [7.992, 9.258, 20.602], [9.745, 5.419, 21.085], [4.498, 2.75, 22.187], [2.541, 5.363, 18.934], [8.877, 6.195, 17.629], [10.024, 3.654, 15.426], [4.536, 7.985, 17.311], [7.995, 6.533, 20.795], [7.184, 5.448, 12.97], [6.482, 9.827, 16.804], [0.999, 4.005, 20.605], [2.467, 5.838, 15.78], [6.079, 7.608, 15.293], [0.927, 3.867, 18.579], [0.846, 9.368, 18.45], [2.614, 1.49, 17.266], [2.747, 1.603, 22.612], [2.745, 4.044, 22.563], [6.827, 0.448, 19.017], [4.814, 9.087, 15.679], [9.741, 1.604, 22.612], [2.747, 6.854, 22.613], [0.23, 3.87, 13.713], [5.716, 3.108, 18.563], [4.572, 1.809, 14.628], [4.031, 2.988, 16.226], [6.245, 9.294, 22.56], [7.996, 1.286, 20.786], [4.496, 6.533, 20.793], [1.15, 3.06, 16.725], [9.743, 0.168, 21.086], [1.012, 7.329, 15.329], [6.244, 6.852, 22.612], [9.745, 6.854, 22.611], [4.502, 9.257, 20.6], [4.493, 4.005, 20.604], [2.745, 0.168, 21.085], [1.695, 7.829, 17.402], [8.082, 4.05, 15.301], [0.995, 1.281, 20.802], [3.236, 6.474, 17.451], [4.497, 8.002, 22.185], [2.474, 0.088, 18.821], [2.746, 9.295, 22.554], [7.996, 2.752, 22.181], [6.184, 3.865, 16.627], [5.81, 3.522, 14.585], [7.996, 4.01, 20.599], [6.25, 1.601, 22.61], [7.995, 8.002, 22.186], [9.744, 4.046, 22.556], [6.248, 0.165, 21.084], [10.064, 5.398, 18.974], [2.866, 2.765, 18.797], [7.771, 2.446, 18.842], [7.909, 9.299, 18.366], [2.295, 8.546, 12.246], [0.996, 2.754, 22.189], [10.298, 1.491, 14.813], [2.746, 5.416, 21.09], [9.74, 9.295, 22.557], [9.636, 10.399, 19.01], [7.168, 7.371, 17.821], [6.012, 10.436, 12.581], [3.798, 4.697, 14.825], [9.512, 5.012, 11.337], [5.139, 5.584, 16.825], [9.964, 3.626, 12.327], [6.215, 7.124, 13.393], [7.278, 4.013, 13.935], [10.145, 5.752, 16.113], [6.434, 0.675, 14.651], [1.24, 2.017, 13.38], [3.93, 0.459, 16.101], [7.279, 1.971, 16.821], [5.898, 7.073, 16.821], [3.123, 3.08, 13.593], [7.728, 4.495, 17.847], [4.331, 3.172, 19.226]]}, "run_times": ["melt and quench of 2 cells with the learned potential PET-MAD, 64 runs (160 atoms): 2,148 to 7,943 s each on 4 vCPUs (AMD EPYC, Intel Xeon).", "r²SCAN relaxation, 126 runs (160 atoms): 101 to 791 s each on 16 vCPUs (AMD EPYC, Intel Xeon).", "HSE06 single point, 4 runs (160 atoms): 426 to 880 s each on 16 vCPUs (AMD EPYC, Intel Xeon)."]}